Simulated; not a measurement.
{"formula": "HfCuZn11", "space_group": "C2/m", "property": "electric field gradients and quadrupole couplings", "method": {"name": "r²SCAN", "program": "dft", "known_error": "In our tests on 74 crystals, 83 quadrupole couplings of various elements lay typically 10% from the measured ones, and within 25% four times in five, though small ones can be far off."}, "notes": ["The gradients are for atoms at rest. Vzz is the tensor's principal value of largest size. A coupling is the size of eQVzz/h, for the isotope's tabulated quadrupole moment Q (Stone, IAEA, INDC(NDS)-0833, 2021). A site's number counts its element's sites in the structure's order.", "Spin–orbit coupling is left out, which can move the gradients at and beside Hf. In our tests it moved some heavy elements' by next to nothing, and Bi's in Bi₂Se₃ by over half.", "At Hf, Zn1, Zn2, Zn3 and Zn4, a coarser mesh of k-points may change the gradient by up to a quarter, or by 0.04 × 10²¹ V/m² where it is small."], "caution": "Some of these results are doubtful; see the notes after them.", "structure": {"cell": {"a": 5.024, "b": 12.143, "c": 6.555, "beta": 112.38}, "sites": [["Hf", "2a", 0, 0, 0], ["Cu", "2d", 0, 0.5, 0.5], ["Zn", "2c", 0, 0, 0.5], ["Zn", "4e", 0.25, 0.25, 0], ["Zn", "8j", 0.1033, 0.3948, 0.2138], ["Zn", "8j", 0.1848, 0.1731, 0.3535]], "relaxed_in": "r²SCAN", "starting_structure": "a calculated one from the Alexandria database"}, "values": {"sites": {"Hf": {"Vzz_1e21_V_per_m2": -2.9, "asymmetry": 0.33, "isotope": "177Hf", "quadrupole_coupling_size_MHz": 236, "highest_NQR_line_MHz": 50.0}, "Cu": {"Vzz_1e21_V_per_m2": -1.02, "asymmetry": 0.46, "Vzz_axis": "at 43° to its shortest bond (to Zn)", "isotope": "63Cu", "quadrupole_coupling_size_MHz": 5.42, "highest_NQR_line_MHz": 2.81}, "Zn1": {"Vzz_1e21_V_per_m2": 2.46, "asymmetry": 0.87, "isotope": "67Zn", "quadrupole_coupling_size_MHz": 7.27, "highest_NQR_line_MHz": 1.96}, "Zn2": {"Vzz_1e21_V_per_m2": 1.79, "asymmetry": 0.68, "isotope": "67Zn", "quadrupole_coupling_size_MHz": 5.29, "highest_NQR_line_MHz": 1.47}, "Zn3": {"Vzz_1e21_V_per_m2": 2.5, "asymmetry": 0.49, "isotope": "67Zn", "quadrupole_coupling_size_MHz": 7.37, "highest_NQR_line_MHz": 2.12}, "Zn4": {"Vzz_1e21_V_per_m2": 3.47, "asymmetry": 0.72, "isotope": "67Zn", "quadrupole_coupling_size_MHz": 10.2, "highest_NQR_line_MHz": 2.83}}}, "ground_state": {"method": "r²SCAN", "program": "dft", "energy_above_hull_meV_per_atom": 3, "magnetic_order": "none"}, "notes_on_the_results": {"notes": ["At Cu, a coarser mesh of k-points changes the gradient by 8%.", "By Löwdin's projections, Cu's d orbitals hold 9.81 electrons, and dxy + dx²−y² − (dxz + dyz)/2 − dz² is 0.00, with z along the axis of Vzz. These counts move charge from anions to cations, so they compare only between sites with like neighbours, and to about 0.03 electron. A positive imbalance makes Vzz more positive, but uneven p orbitals, which aren't counted, often outweigh it.", "Where the asymmetry is near 1, Vzz's sign and axis say little."]}, "run_times": {"this_property": ["r²SCAN single point with electric field gradients, 2 runs (13 atoms): 20 s (480 k-points) and 36 s (1,120 k-points) on 16 vCPUs (AMD EPYC).", "r²SCAN single point (13 atoms, 480 k-points): 31 s on 16 vCPUs (AMD EPYC).", "Together these used 23 vCPU-minutes."]}}